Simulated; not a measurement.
{"formula": "Rb2VTe2S", "space_group": "P-1", "property": "band gap", "method": {"name": "HSE06, without phonons or spin–orbit coupling, but for the values that name the coupling", "program": "dft", "known_error": "We have no test on such crystals, and in our tests on other compounds of early transition metals HSE06 was usually wider than the measured gap, mostly an edge of absorption, by 0.4 to 1.0 eV."}, "notes": ["The change that spin–orbit coupling makes to the gap is from HSE06 made self-consistent with it.", "Coordinates of k are in the reciprocal axes of the conventional cell."], "structure": {"cell": {"a": 7.319, "b": 7.844, "c": 8.868, "alpha": 76.21, "beta": 68.84, "gamma": 69.28}, "sites": [["Rb", "2i", 0.0817, 0.1719, 0.1706], ["Rb", "2i", 0.3414, 0.5809, 0.3172], ["V", "2i", 0.3914, 0.0415, 0.6527], ["Te", "2i", 0.1604, 0.3522, 0.7294], ["Te", "2i", 0.3949, 0.8131, 0.9019], ["S", "2i", 0.2925, 0.9459, 0.4863]], "relaxed_in": "r²SCAN+rVV10", "starting_structure": "a calculated one from the Open Quantum Materials Database"}, "values": {"band_gap_eV": 1.9, "gap_type": "indirect", "valence_top_at": "zone-boundary point k = (0.5, 0.5, 0.5)", "conduction_bottom_at": "Γ", "least_direct_gap_eV": 1.99, "least_direct_gap_at": "Γ", "band_gap_with_spin_orbit_eV": 1.81, "least_direct_gap_with_spin_orbit_eV": 1.92}, "ground_state": {"method": "r²SCAN+rVV10", "program": "dft", "energy_above_hull_meV_per_atom": 68, "band_gap_eV": 0.86, "band_gap_with_spin_orbit_eV": 0.85, "magnetic_order": "none"}, "run_times": {"this_property": ["HSE06 single point with band energies (12 atoms, 36 k-points, bands at 6 k-points): 64 s on 32 vCPUs (Intel Xeon).", "HSE06 single point with band energies (12 atoms, 12 k-points, bands at 2 k-points): 11 s on 16 vCPUs (AMD EPYC).", "HSE06+SOC single point with band energies (12 atoms, 12 k-points, bands at 2 k-points): 2.7 min on 32 vCPUs (Intel Xeon).", "Together these used 2.0 vCPU-hours."]}}